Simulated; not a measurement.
{"series": "Ions by the loss of F from SbFBrₙ, in the gas", "what_changes": "the number of Br ligands, n", "about": "These values are gathered from the members' own records, and the series may have further members that aren't given here. A pair of members is compared in the methods that have both. The methods disagree on it if two put it in opposite orders, each by more than any stated margin, and it's otherwise too close to tell if one is within that margin. Signs are counted likewise. A percentage is null where the mean size is within the margin. Agreement between methods doesn't show that they're right.", "quantities": [{"quantity": "the threshold at 0 K of dissociative attachment, with the electron on what is lost, in eV", "methods_and_checks": ["A threshold is the least energy that an electron has to bring for the parts at rest, with no barrier or resonance calculated, and a negative one means that the step gives out energy. Single points in PySCF, in a triple-zeta basis with diffuse functions (quadruple zeta for CCSD(T)), on ωB97X-D3(BJ) structures, with a shared spin–orbit shift and, unless the value is vertical, zero-point energy. A member may never have been made. Each ion has the lowest form that any start reached. Other isomers weren't searched for, and may lie lower. Thresholds of attachment aren't checked against measurements."], "members": [{"member": "e⁻ + SbF → Sb + F⁻", "ωB97M-V": 0.83, "PBE0-D3(BJ)": 0.85, "r²SCAN-D4": 0.92, "B2GP-PLYP-D3(BJ)": 0.76, "CCSD(T)": 0.73}, {"member": "e⁻ + SbFBr → SbBr + F⁻", "ωB97M-V": 0.97, "PBE0-D3(BJ)": 0.99, "r²SCAN-D4": 1.06, "B2GP-PLYP-D3(BJ)": 0.92, "CCSD(T)": 0.96}, {"member": "e⁻ + SbFBr2 → SbBr2 + F⁻", "ωB97M-V": 1.17, "PBE0-D3(BJ)": 1.17, "r²SCAN-D4": 1.26, "B2GP-PLYP-D3(BJ)": 1.14, "CCSD(T)": 1.25}], "agreement": {"margin": 0.05, "all methods": {"on_each_member's_sign": {"agree": 3, "disagree": 0}, "on_each_pair's_order": {"agree": 3, "disagree": 0}}, "PBE0-D3(BJ) against ωB97M-V": {"on_each_member's_sign": {"agree": 3, "disagree": 0}, "on_each_pair's_order": {"agree": 3, "disagree": 0}, "mean_difference": 0.0133, "mean_absolute_difference_as_percent_of_the_mean_size": 1.3, "mean_absolute_difference_in_changes_between_members_as_percent_of_their_mean_size": 5.9}, "r²SCAN-D4 against ωB97M-V": {"on_each_member's_sign": {"agree": 3, "disagree": 0}, "on_each_pair's_order": {"agree": 3, "disagree": 0}, "mean_difference": 0.09, "mean_absolute_difference_as_percent_of_the_mean_size": 9.1, "mean_absolute_difference_in_changes_between_members_as_percent_of_their_mean_size": 0.0}, "B2GP-PLYP-D3(BJ) against ωB97M-V": {"on_each_member's_sign": {"agree": 3, "disagree": 0}, "on_each_pair's_order": {"agree": 3, "disagree": 0}, "mean_difference": -0.05, "mean_absolute_difference_as_percent_of_the_mean_size": 5.1, "mean_absolute_difference_in_changes_between_members_as_percent_of_their_mean_size": 11.8}, "CCSD(T) against ωB97M-V": {"on_each_member's_sign": {"agree": 3, "disagree": 0}, "on_each_pair's_order": {"agree": 3, "disagree": 0}, "mean_difference": -0.01, "mean_absolute_difference_as_percent_of_the_mean_size": 6.4, "mean_absolute_difference_in_changes_between_members_as_percent_of_their_mean_size": 52.9}}}, {"quantity": "the threshold at 0 K of dissociative ionisation, in eV", "methods_and_checks": ["A threshold is the least energy that an electron has to bring for the parts at rest, with no barrier or resonance calculated, and a negative one means that the step gives out energy. Single points in PySCF, in a triple-zeta basis with diffuse functions (quadruple zeta for CCSD(T)), on ωB97X-D3(BJ) structures, with a shared spin–orbit shift and, unless the value is vertical, zero-point energy. A member may never have been made. Each ion has the lowest form that any start reached. Other isomers weren't searched for, and may lie lower. The check that follows covers only the members that are marked as within it. On 16 measured thresholds of dissociative ionisation (of halomethanes, three hydrides and three carbonyls), ωB97M-V is off by a mean of 0.25 eV (2.1%), which passes the limit of 3% that was set beforehand, as do its trends."], "members": [{"member": "e⁻ + SbF → Sb⁺ + F + 2 e⁻", "note": "One determinant may give only part of the spin–orbit lowering of the free Sb⁺, so thresholds that produce it may be too high.", "ωB97M-V": 12.75, "PBE0-D3(BJ)": 12.81, "r²SCAN-D4": 13.08, "B2GP-PLYP-D3(BJ)": 12.73, "CCSD(T)": 12.78}, {"member": "e⁻ + SbFBr → SbBr⁺ + F + 2 e⁻", "ωB97M-V": 12.53, "PBE0-D3(BJ)": 12.46, "r²SCAN-D4": 12.65, "B2GP-PLYP-D3(BJ)": 12.46, "CCSD(T)": 12.54}, {"member": "e⁻ + SbFBr2 → SbBr2⁺ + F + 2 e⁻", "ωB97M-V": 12.65, "PBE0-D3(BJ)": 12.49, "r²SCAN-D4": 12.64, "B2GP-PLYP-D3(BJ)": 12.55, "CCSD(T)": 12.67}], "agreement": {"margin": 0.05, "all methods": {"on_each_member's_sign": {"agree": 3, "disagree": 0}, "on_each_pair's_order": {"agree": 2, "disagree": 0, "too_close_to_tell": 1}}, "PBE0-D3(BJ) against ωB97M-V": {"on_each_member's_sign": {"agree": 3, "disagree": 0}, "on_each_pair's_order": {"agree": 2, "disagree": 0, "too_close_to_tell": 1}, "mean_difference": -0.0567, "mean_absolute_difference_as_percent_of_the_mean_size": 0.8, "mean_absolute_difference_in_changes_between_members_as_percent_of_their_mean_size": 100.0}, "r²SCAN-D4 against ωB97M-V": {"on_each_member's_sign": {"agree": 3, "disagree": 0}, "on_each_pair's_order": {"agree": 2, "disagree": 0, "too_close_to_tell": 1}, "mean_difference": 0.147, "mean_absolute_difference_as_percent_of_the_mean_size": 1.2, "mean_absolute_difference_in_changes_between_members_as_percent_of_their_mean_size": 154.5}, "B2GP-PLYP-D3(BJ) against ωB97M-V": {"on_each_member's_sign": {"agree": 3, "disagree": 0}, "on_each_pair's_order": {"agree": 3, "disagree": 0}, "mean_difference": -0.0633, "mean_absolute_difference_as_percent_of_the_mean_size": 0.5, "mean_absolute_difference_in_changes_between_members_as_percent_of_their_mean_size": 36.4}, "CCSD(T) against ωB97M-V": {"on_each_member's_sign": {"agree": 3, "disagree": 0}, "on_each_pair's_order": {"agree": 3, "disagree": 0}, "mean_difference": 0.02, "mean_absolute_difference_as_percent_of_the_mean_size": 0.2, "mean_absolute_difference_in_changes_between_members_as_percent_of_their_mean_size": 9.1}}}, {"quantity": "the threshold at 0 K of dissociative attachment, with the electron on what remains, in eV", "methods_and_checks": ["A threshold is the least energy that an electron has to bring for the parts at rest, with no barrier or resonance calculated, and a negative one means that the step gives out energy. Single points in PySCF, in a triple-zeta basis with diffuse functions (quadruple zeta for CCSD(T)), on ωB97X-D3(BJ) structures, with a shared spin–orbit shift and, unless the value is vertical, zero-point energy. A member may never have been made. Each ion has the lowest form that any start reached. Other isomers weren't searched for, and may lie lower. Thresholds of attachment aren't checked against measurements."], "members": [{"member": "e⁻ + SbF → Sb⁻ + F", "ωB97M-V": 3.1, "PBE0-D3(BJ)": 3.02, "r²SCAN-D4": 3.13, "B2GP-PLYP-D3(BJ)": 3.15, "CCSD(T)": 3.1}, {"member": "e⁻ + SbFBr → SbBr⁻ + F", "ωB97M-V": 2.69, "PBE0-D3(BJ)": 2.66, "r²SCAN-D4": 2.83, "B2GP-PLYP-D3(BJ)": 2.75, "CCSD(T)": 2.72}, {"member": "e⁻ + SbFBr2 → SbBr2⁻ + F", "note": "The methods disagree on the spin of SbBr2⁻: the singlet is lower in ωB97M-V, by up to 0.03 eV. The relaxed SbBr2⁻ is taken as the triplet in every method.", "ωB97M-V": 2.55, "PBE0-D3(BJ)": 2.42, "r²SCAN-D4": 2.55, "B2GP-PLYP-D3(BJ)": 2.54, "CCSD(T)": 2.6}], "agreement": {"margin": 0.05, "all methods": {"on_each_member's_sign": {"agree": 3, "disagree": 0}, "on_each_pair's_order": {"agree": 3, "disagree": 0}}, "PBE0-D3(BJ) against ωB97M-V": {"on_each_member's_sign": {"agree": 3, "disagree": 0}, "on_each_pair's_order": {"agree": 3, "disagree": 0}, "mean_difference": -0.08, "mean_absolute_difference_as_percent_of_the_mean_size": 2.9, "mean_absolute_difference_in_changes_between_members_as_percent_of_their_mean_size": 18.2}, "r²SCAN-D4 against ωB97M-V": {"on_each_member's_sign": {"agree": 3, "disagree": 0}, "on_each_pair's_order": {"agree": 3, "disagree": 0}, "mean_difference": 0.0567, "mean_absolute_difference_as_percent_of_the_mean_size": 2.0, "mean_absolute_difference_in_changes_between_members_as_percent_of_their_mean_size": 25.5}, "B2GP-PLYP-D3(BJ) against ωB97M-V": {"on_each_member's_sign": {"agree": 3, "disagree": 0}, "on_each_pair's_order": {"agree": 3, "disagree": 0}, "mean_difference": 0.0333, "mean_absolute_difference_as_percent_of_the_mean_size": 1.4, "mean_absolute_difference_in_changes_between_members_as_percent_of_their_mean_size": 12.7}, "CCSD(T) against ωB97M-V": {"on_each_member's_sign": {"agree": 3, "disagree": 0}, "on_each_pair's_order": {"agree": 3, "disagree": 0}, "mean_difference": 0.0267, "mean_absolute_difference_as_percent_of_the_mean_size": 1.0, "mean_absolute_difference_in_changes_between_members_as_percent_of_their_mean_size": 9.1}}}]}